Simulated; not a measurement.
{"formula": "Ga8As7P", "space_group": "F-43m", "property": "phonon-limited carrier mobility", "of": {"carriers": "electrons"}, "method": {"name": "Iterated Boltzmann equation with all phonons and electron–phonon matrix elements in PBEsol at the structure given, dipoles and quadrupoles included, on bands that our own script fitted to HSE06's, without spin–orbit coupling", "program": "ABINIT 10.8.3, and our DFT code for HSE06's bands", "known_error": "It leaves out defects, dopants and two-phonon scattering, and in our tests on ten mobilities it gave 0.7 to 3.2 times the measured value, and typically 1.7 times."}, "notes": ["The mobility is the ordered model's. Order can split the bands' edges, and scattering by disorder is left out, so the disordered alloy's may be several times lower.", "The permittivities are PBEsol's, with its gap widened by 0.96 eV, as much as HSE06 widens it between PBEsol's edges. 1/ε∞ − 1/ε₀, together with the polar phonons' energy, sets how strongly those of long wavelength scatter. The polar phonons that scatter most may lie below the highest. At shorter wavelengths the scattering keeps more of PBEsol's own screening.", "The remaining notes are on the crystal's structure and ground state.", "The gap in r²SCAN is typically 20 to 30% too narrow, by our tests."], "caution": "Some of these results are doubtful; see the notes after them.", "structure": {"cell": {"a": 11.278}, "sites": [["Ga", "16e", 0.1251, 0.1251, 0.1251], ["Ga", "16e", 0.6227, 0.6227, 0.6227], ["As", "4a", 0, 0, 0], ["As", "24g", -0.0001, 0.25, 0.25], ["P", "4b", 0.5, 0.5, 0.5]], "relaxed_in": "r²SCAN", "starting_structure": "an ordered model of a disordered alloy, made by putting other elements into a structure from the Materials Project or the Crystallography Open Database and relaxing it with the learned potential PET-OMat"}, "values": {"drift_mobility_300K_cm2_per_V_s": 8400, "weighted_mobility_300K_cm2_per_V_s": 170, "diffusion_coefficient_300K_cm2_per_s": 220, "momentum_relaxation_time_300K_fs": 390, "acoustic_branches_share_of_resistance_to_nearest_5_percent": 15, "conductivity_mass_300K_in_electron_masses": 0.082, "density_of_states_mass_of_all_valleys_300K_in_electron_masses": 0.075, "effective_density_of_states_300K_1e19_per_cm3": 0.051, "modelled_seebeck_coefficient_at_1e18_per_cm3_300K_microvolt_per_K": -140, "modelled_highest_power_factor_300K_microwatt_per_cm_K2": 23, "electronic_permittivity": 11.0, "static_permittivity": 13.0, "highest_phonon_energy_meV": 42}, "ground_state": {"method": "r²SCAN", "program": "our DFT code", "energy_above_hull_meV_per_atom": 3, "magnetic_order": "none"}, "notes_on_the_results": {"notes": ["The electrons lie in one valley at Γ.", "The Seebeck coefficient and the power factor are from a model with these carriers alone, in which the conductivity is a power of the energy, fitted to the Boltzmann equation's solution. The power factor is the highest within the doping that the model covers, at about 7 × 10¹⁷ per cm³. The model leaves out scattering by dopants, screening by their carriers, and phonon drag. In our tests on 19 samples of seven crystals, within the doping that it covers, the model gave 0.3 to 1.4 times the measured Seebeck coefficients, and typically 0.8 times. It gave 1.2 to 6 times four measured power factors.", "With PBEsol's own bands (conductivity mass 0.042 mₑ) and electronic permittivity (13.9), the mobility would be about 3.6 times as high. With a third as many wavevectors for the carriers, the mobility is 10% higher, so a finer mesh would probably lower it further.", "PBEsol's direct gap at the edge is only 0.54 eV, so it mixes the valence and conduction states too much, which tends to make the mobility too high."]}, "run_times": {"this_property": ["ABINIT, PBEsol search for band valleys with its ground state (16 atoms): 26 min on 32 vCPUs (AMD EPYC).", "ABINIT, PBEsol DFPT electron–phonon coupling with its ground state and iterative Boltzmann mobilities (16 atoms, 2×2×2 q-mesh, k-meshes up to 92×92×92 near the band edge): 6.9 h on 60 vCPUs (AMD EPYC)."]}}